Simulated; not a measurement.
{"formula": "ZrTa2Ru2", "space_group": "Cmcm", "property": "plasma frequency and Fermi velocity", "method": {"name": "r²SCAN", "program": "The DFT code and BoltzTraP2 26.3.1", "known_error": "In our tests on 28 metals, its plasma frequencies missed the measured ones by 13% in the median and were mostly too high, most of all in the magnets Fe and FeSn, at 1.7 and 2.6 times the measured."}, "notes": ["BoltzTraP2 interpolated the bands from 1480 irreducible k-points. The sums over the Fermi surface are at 300 K, without spin–orbit coupling. The plasma frequency is Drude's, unscreened. All electrons are taken to have one mean free path λ, which isn't calculated. Correlations that make electrons heavier are left out."], "values": {"plasma_frequency_eV": 4.03, "rms_fermi_velocity_1e5_m_per_s": 4.22, "resistivity_times_mean_free_path_1e-16_ohm_m2": 13.7, "lowest_plasma_frequency_eV": 2.3, "highest_plasma_frequency_eV": 4.82, "resistivity_times_mean_free_path_along_best_axis_1e-16_ohm_m2": 9.03, "resistivity_times_mean_free_path_along_worst_axis_1e-16_ohm_m2": 44.1}, "structure": {"cell": {"a": 3.235, "b": 23.003, "c": 4.519}, "sites": [["Zr", "4c", 0, 0.1454, 0.25], ["Ta", "4c", 0, 0.7542, 0.25], ["Ta", "4c", 0, 0.9533, 0.25], ["Ru", "4c", 0, 0.3543, 0.25], ["Ru", "4c", 0, 0.5462, 0.25]], "relaxed_in": "r²SCAN", "starting_structure": "a calculated one from the Alexandria database"}, "ground_state": {"method": "r²SCAN", "program": "dft", "energy_above_hull_meV_per_atom": 92, "magnetic_order": "none"}, "notes_on_the_results": {"notes": ["The plasma frequency is 4.82 eV along a, 4.49 along c and 2.30 along b, with a root mean square of 4.03. On their own k-mesh, these sums have 0.59 states per eV and atom at the Fermi level.", "The resistivity times λ is 9.03 × 10⁻¹⁶ Ω m² along a, 11.6 along c and 44.1 along b, with a harmonic mean of 13.7."]}, "run_times": {"this_property": ["r²SCAN single point with band energies, 8 runs (10 atoms, 405 k-points): from 7 s (bands at 239 k-points) to 29 s (bands at 740 k-points) on 16 vCPUs, summing to 2.6 min.", "BoltzTraP2, band interpolation and Boltzmann transport, 4 runs (10 atoms, 10 bands): from 6 s (96 irreducible k-points) to 17 s (1,480 irreducible k-points) on 4 vCPUs (AMD EPYC), summing to 38 s.", "Together these used 45 vCPU-minutes."]}}